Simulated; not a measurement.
{"material": "amorphous BeO on monolayer MoTe₂", "family": "amorphous insulators on monolayer channels", "design": {"channel": "MoTe2", "host": "Be", "guest": null, "share": 0.2, "nitrogen": 0}, "what": "one periodic stack of amorphous BeO and monolayer MoTe₂, with two interfaces", "formula": "Be104Mo12H8O108Te24", "method": "A stack is periodic, with one perfect trigonal prismatic sheet of 12 formula units between the two faces of a film of the insulator. The film was melted and quenched alone by the learned potential PET-MAD, with every mass set to 25 u, and four hydrogens on each face, which extra anions balance (two H₂O in an oxide). Restraints kept it within 21 Å, the anions apart, and each hydrogen on an anion near its face. That potential, with D3's dispersion, laid the sheet on the film and set the stack's height. Then r²SCAN+rVV10 relaxed its atoms for up to about eight steps at Γ, and r²SCAN at one other k-point lined up the sheet and the film's middle by the potentials at their atoms. The insulator's edges are medians over 6 cells of the glass alone, which PET-MAD quenched and r²SCAN relaxed. They are from PBE0 with 1/ε∞ of exact exchange, in one snapshot of PET-MAD's zero-point and 300 K vibrations. The sheet is cut from the 2H crystal, as r²SCAN+rVV10 relaxes that. Its edges are the free sheet's in HSE06, each moved as spin–orbit coupling moves r²SCAN's. The code is our DFT code, but for the crystal, the spin–orbit shifts and the glass's ε∞, which are VASP's.", "check_against_measurements": {"summary": "This method failed its check, against 20 barriers for holes by photoemission on MoS₂ and WS₂ of one or more layers. A change of insulator was 1.31 eV off (root mean square), where 0.5 was allowed and predicting no change gives 1.28. The values were 1.0 eV off, and the worst, one each of TiO₂ and ZnO, 2.5 eV. Three changes of channel on silica were 0.95 eV off, against 0.57. Six conduction edges by internal photoemission were from 0.4 eV too low to 1.4 eV too high. These figures are from before hydrogen was tethered to the anions in the melt. The channel's gap, which the barrier for electrons subtracts, is unchecked, as are the density, the permittivity and the bonds.", "properties": {}}, "caveats": ["The barriers rest on the dipoles of the film's faces, which the potential and the assumed amount of hydrogen set, and the standard errors leave that out. The potential feels no long-range field, and nothing keeps a film unpolarised. So a stack's barriers are for the film's middle, between faces whose own can differ by 2 eV. An insulator that is grown on a sheet may meet it quite differently, and its screening of the sheet's gap isn't included.", "A stack has a gap if r²SCAN gives it over 0.3 eV at its one k-point. The others are averaged in, and the mean is unsound if they are the majority.", "By our own rule, a cell is partly crystallised if its cations' strongest Bragg peak is over half a perfect crystal's. Glassy ones have 0.15 to 0.4 of it, and some lie between.", "The hybrid's gaps of these glasses can miss those of real films by about 2 eV either way. Silica's is 9.9 eV against a measured 8.9 (Afanas'ev and Stesmans, 2000).", "The quick quench leaves defects in some films, such as molecules of water, or silicon with under four anions."], "this_stack": {"electron_barrier_ev": 3.022, "hole_barrier_ev": 3.94, "r2scan_gap_at_one_k_point_ev": 1.504}, "mean_of_all_stacks": {"electron_barrier_ev": 3.506, "hole_barrier_ev": 3.456, "percent_with_a_gap": 100.0}, "partly_crystallised": false, "strongest_bragg_peak_of_the_cations": 0.159, "closest_pair_across_without_hydrogen": {"atoms": "Te–Be", "angstrom": 2.81}, "hydrogens_on_no_anion": 0, "oxygens_with_two_or_more_hydrogens": 1, "quench_ps": 15.3, "structure_from_learned_potential": {"lattice_angstrom": [[12.271, 0.0, 0.0], [-6.135, 10.627, 0.0], [0.0, 0.0, 23.427]], "sites_fractional": [["Mo", 0.18, 0.6851, 0.0769], ["Te", 0.848, 0.3503, 0.9984], ["Te", 0.847, 0.3507, 0.1527], ["Mo", 0.3461, 0.0172, 0.0775], ["Te", 0.0138, 0.6848, 0.9995], ["Te", 0.0125, 0.6829, 0.1539], ["Mo", 0.1803, 0.1839, 0.0765], ["Te", 0.8505, 0.8526, 0.9994], ["Te", 0.8462, 0.85, 0.1524], ["Mo", 0.3473, 0.5202, 0.0736], ["Te", 0.0152, 0.185, 0.0005], ["Te", 0.0134, 0.1844, 0.1534], ["Mo", 0.5141, 0.8524, 0.0751], ["Te", 0.1792, 0.5193, 0.9985], ["Te", 0.1808, 0.5177, 0.1519], ["Mo", 0.5153, 0.3525, 0.075], ["Te", 0.1807, 0.0174, 0.0002], ["Te", 0.1808, 0.0182, 0.1544], ["Mo", 0.683, 0.6841, 0.0739], ["Te", 0.3467, 0.3504, 0.9986], ["Te", 0.3479, 0.356, 0.1499], ["Mo", 0.847, 0.0176, 0.076], ["Te", 0.5159, 0.6856, 0.9981], ["Te", 0.5179, 0.6863, 0.1489], ["Mo", 0.6826, 0.1842, 0.0753], ["Te", 0.3449, 0.8522, 0.0007], ["Te", 0.3482, 0.8503, 0.154], ["Mo", 0.8469, 0.5169, 0.0757], ["Te", 0.5128, 0.1824, 0.9999], ["Te", 0.5169, 0.1849, 0.1513], ["Mo", 0.0152, 0.8515, 0.0771], ["Te", 0.6814, 0.516, 0.9975], ["Te", 0.6809, 0.5184, 0.1521], ["Mo", 0.0138, 0.3514, 0.076], ["Te", 0.6808, 0.017, 0.9984], ["Te", 0.6804, 0.0173, 0.1523], ["O", 0.0889, 0.3771, 0.7832], ["Be", 0.1283, 0.5165, 0.8075], ["Be", 0.194, 0.7439, 0.5519], ["O", 0.2462, 0.0865, 0.7155], ["Be", 0.3491, 0.3378, 0.2873], ["O", 0.2152, 0.8066, 0.8518], ["Be", 0.6612, 0.27, 0.5014], ["O", 0.7443, 0.1468, 0.3039], ["O", 0.8027, 0.2155, 0.5986], ["O", 0.2849, 0.5389, 0.3973], ["Be", 0.1531, 0.9491, 0.7308], ["O", 0.0575, 0.3631, 0.5663], ["O", 0.5472, 0.9046, 0.2829], ["Be", 0.4775, 0.3803, 0.7607], ["Be", 0.9282, 0.9865, 0.3345], ["O", 0.8365, 0.0688, 0.6676], ["O", 0.2987, 0.2088, 0.445], ["Be", 0.9122, 0.6646, 0.6796], ["Be", 0.383, 0.682, 0.7761], ["O", 0.3543, 0.7861, 0.5647], ["O", 0.4375, 0.8159, 0.8863], ["Be", 0.9526, 0.5644, 0.5534], ["O", 0.9454, 0.5406, 0.4854], ["Be", 0.4602, 0.7958, 0.3349], ["O", 0.6253, 0.0385, 0.4677], ["O", 0.6515, 0.6805, 0.2797], ["Be", 0.3249, 0.4592, 0.5739], ["O", 0.6458, 0.1934, 0.7474], ["Be", 0.9893, 0.2569, 0.4062], ["Be", 0.5761, 0.5076, 0.4723], ["O", 0.706, 0.6755, 0.7981], ["Be", 0.7938, 0.0863, 0.8266], ["Be", 0.1783, 0.4531, 0.4377], ["Be", 0.7753, 0.4441, 0.346], ["O", 0.6123, 0.7943, 0.5329], ["Be", 0.6183, 0.7187, 0.4062], ["O", 0.3364, 0.3284, 0.7388], ["O", 0.993, 0.2108, 0.3387], ["O", 0.9819, 0.716, 0.8118], ["Be", 0.0333, 0.857, 0.3049], ["Be", 0.9416, 0.0419, 0.4584], ["O", 0.3988, 0.2507, 0.2569], ["O", 0.911, 0.9451, 0.3995], ["Be", 0.9566, 0.6656, 0.3817], ["Be", 0.9227, 0.3272, 0.5792], ["O", 0.5607, 0.3555, 0.719], ["O", 0.1216, 0.4508, 0.3154], ["O", 0.5272, 0.7592, 0.6318], ["O", 0.3995, 0.8446, 0.776], ["O", 0.5297, 0.2023, 0.4643], ["Be", 0.1858, 0.2538, 0.4737], ["Be", 0.5778, 0.8658, 0.8592], ["Be", 0.3275, 0.1916, 0.3842], ["O", 0.6779, 0.8685, 0.4296], ["O", 0.6377, 0.291, 0.5619], ["O", 0.7141, 0.561, 0.5004], ["Be", 0.6372, 0.7588, 0.5912], ["O", 0.8694, 0.4124, 0.3102], ["Be", 0.7426, 0.3049, 0.6013], ["Be", 0.4119, 0.2253, 0.4919], ["Be", 0.4977, 0.0344, 0.6572], ["Be", 0.1546, 0.1165, 0.3053], ["O", 0.0474, 0.237, 0.7009], ["O", 0.1206, 0.1579, 0.7899], ["O", 0.5086, 0.7013, 0.3586], ["Be", 0.7677, 0.9483, 0.72], ["O", 0.7972, 0.9867, 0.3242], ["O", 0.1246, 0.3096, 0.4361], ["Be", 0.6373, 0.7388, 0.8246], ["O", 0.7215, 0.7044, 0.5981], ["O", 0.5815, 0.6132, 0.695], ["Be", 0.4034, 0.1604, 0.3067], ["O", 0.9775, 0.585, 0.6757], ["O", 0.887, 0.4333, 0.587], ["O", 0.7461, 0.3616, 0.6685], ["O", 0.288, 0.1192, 0.5385], ["Be", 0.1159, 0.4995, 0.5416], ["Be", 0.9255, 0.861, 0.7036], ["Be", 0.7049, 0.5474, 0.3927], ["Be", 0.0205, 0.8547, 0.4903], ["Be", 0.5578, 0.2289, 0.7146], ["O", 0.7243, 0.6896, 0.3879], ["Be", 0.4939, 0.6809, 0.5017], ["O", 0.0194, 0.9225, 0.7544], ["Be", 0.7455, 0.6569, 0.3196], ["Be", 0.7439, 0.0928, 0.6294], ["O", 0.9142, 0.7478, 0.336], ["Be", 0.3273, 0.8661, 0.6091], ["Be", 0.0953, 0.6166, 0.4532], ["Be", 0.9907, 0.4338, 0.3416], ["Be", 0.3263, 0.7768, 0.8359], ["O", 0.683, 0.8292, 0.8769], ["O", 0.6238, 0.9093, 0.7189], ["O", 0.1493, 0.8429, 0.2992], ["Be", 0.8741, 0.4684, 0.6488], ["O", 0.7941, 0.8366, 0.7114], ["Be", 0.1181, 0.3203, 0.3155], ["Be", 0.9495, 0.8243, 0.809], ["O", 0.1422, 0.5245, 0.4795], ["Be", 0.1871, 0.7564, 0.3437], ["Be", 0.1258, 0.7817, 0.8], ["Be", 0.9129, 0.5649, 0.8183], ["O", 0.1942, 0.8513, 0.7445], ["O", 0.1084, 0.6078, 0.5794], ["O", 0.6042, 0.2303, 0.8487], ["Be", 0.3884, 0.9154, 0.4066], ["Be", 0.6726, 0.4446, 0.679], ["O", 0.4611, 0.2597, 0.3581], ["Be", 0.7941, 0.9745, 0.3966], ["O", 0.392, 0.6119, 0.2633], ["O", 0.1302, 0.4944, 0.6778], ["O", 0.5264, 0.7524, 0.8026], ["Be", 0.7612, 0.2752, 0.3253], ["Be", 0.4918, 0.9791, 0.3136], ["Be", 0.2324, 0.5701, 0.3449], ["O", 0.6354, 0.0012, 0.8242], ["O", 0.9349, 0.7507, 0.4483], ["Be", 0.9893, 0.0243, 0.7929], ["O", 0.9613, 0.373, 0.4035], ["O", 0.2435, 0.3223, 0.5409], ["Be", 0.7647, 0.2837, 0.7168], ["O", 0.4979, 0.9207, 0.377], ["Be", 0.8246, 0.9231, 0.8755], ["O", 0.4117, 0.0377, 0.3034], ["Be", 0.9291, 0.3455, 0.7989], ["Be", 0.6703, 0.163, 0.8121], ["Be", 0.232, 0.8783, 0.4534], ["Be", 0.4971, 0.6666, 0.6866], ["O", 0.9762, 0.8045, 0.6608], ["Be", 0.5017, 0.6057, 0.3065], ["Be", 0.0451, 0.3721, 0.7135], ["Be", 0.9914, 0.0247, 0.5457], ["O", 0.4672, 0.136, 0.6697], ["O", 0.1959, 0.7486, 0.4842], ["Be", 0.5361, 0.4189, 0.3479], ["O", 0.8299, 0.5428, 0.4014], ["O", 0.4393, 0.7597, 0.4601], ["Be", 0.5561, 0.8898, 0.6623], ["Be", 0.8602, 0.1382, 0.3209], ["O", 0.1614, 0.9433, 0.4751], ["O", 0.9311, 0.9182, 0.8448], ["O", 0.8605, 0.9635, 0.5115], ["O", 0.546, 0.4208, 0.8194], ["Be", 0.5722, 0.2906, 0.4031], ["O", 0.8944, 0.2993, 0.7251], ["O", 0.7678, 0.4911, 0.8258], ["O", 0.9894, 0.4945, 0.8138], ["O", 0.253, 0.0912, 0.3367], ["O", 0.0761, 0.6484, 0.3834], ["O", 0.6011, 0.017, 0.63], ["O", 0.2616, 0.8835, 0.3859], ["Be", 0.849, 0.5967, 0.4679], ["Be", 0.4245, 0.7149, 0.583], ["O", 0.8186, 0.2257, 0.8257], ["O", 0.8661, 0.0562, 0.7715], ["O", 0.3887, 0.9456, 0.4713], ["O", 0.8494, 0.0599, 0.8855], ["O", 0.2613, 0.6282, 0.8164], ["Be", 0.9644, 0.7926, 0.596], ["O", 0.0302, 0.1349, 0.5923], ["O", 0.5235, 0.6088, 0.4536], ["Be", 0.8719, 0.7932, 0.3985], ["O", 0.2046, 0.2639, 0.2963], ["Be", 0.7102, 0.6894, 0.7299], ["Be", 0.6376, 0.3669, 0.8312], ["Be", 0.4174, 0.6355, 0.415], ["O", 0.8639, 0.117, 0.4308], ["Be", 0.5177, 0.0669, 0.4724], ["O", 0.6428, 0.4793, 0.6147], ["O", 0.6866, 0.5058, 0.3239], ["Be", 0.3244, 0.8659, 0.7299], ["Be", 0.264, 0.9613, 0.3276], ["Be", 0.3296, 0.257, 0.5669], ["Be", 0.551, 0.8945, 0.7743], ["Be", 0.6781, 0.5444, 0.8138], ["Be", 0.98, 0.1429, 0.6493], ["O", 0.4504, 0.4597, 0.3145], ["Be", 0.1043, 0.2635, 0.766], ["O", 0.3448, 0.2555, 0.6325], ["Be", 0.754, 0.612, 0.5632], ["Be", 0.7242, 0.8785, 0.4963], ["Be", 0.6831, 0.9994, 0.2958], ["Be", 0.8951, 0.1623, 0.724], ["O", 0.5788, 0.4353, 0.4167], ["O", 0.7708, 0.5985, 0.697], ["O", 0.0276, 0.9098, 0.5545], ["O", 0.7842, 0.2794, 0.479], ["Be", 0.2685, 0.5219, 0.6797], ["Be", 0.3536, 0.7999, 0.4947], ["O", 0.9037, 0.6572, 0.5707], ["Be", 0.6667, 0.6041, 0.6473], ["Be", 0.351, 0.1545, 0.6692], ["O", 0.683, 0.3002, 0.3681], ["O", 0.3875, 0.8934, 0.6684], ["O", 0.3919, 0.5935, 0.55], ["O", 0.0799, 0.1057, 0.4864], ["Be", 0.1998, 0.0862, 0.4806], ["Be", 0.0853, 0.5747, 0.6471], ["O", 0.4672, 0.3498, 0.5289], ["Be", 0.8943, 0.4026, 0.4523], ["O", 0.2166, 0.8717, 0.5829], ["Be", 0.5777, 0.3749, 0.5699], ["Be", 0.3375, 0.3511, 0.6718], ["Be", 0.7626, 0.147, 0.4603], ["Be", 0.1905, 0.9679, 0.5506], ["O", 0.3003, 0.7146, 0.3245], ["Be", 0.1077, 0.2698, 0.5676], ["O", 0.0293, 0.9879, 0.2967], ["O", 0.3103, 0.4468, 0.6404], ["Be", 0.5643, 0.899, 0.4372], ["Be", 0.2362, 0.1861, 0.752], ["O", 0.3701, 0.6277, 0.7147], ["H", 0.3462, 0.658, 0.2774], ["H", 0.4825, 0.3055, 0.2426], ["H", 0.3314, 0.5385, 0.2428], ["H", 0.6758, 0.7676, 0.2751], ["H", 0.4142, 0.7363, 0.9038], ["H", 0.171, 0.7683, 0.8864], ["H", 0.9357, 0.1252, 0.8889], ["H", 0.5858, 0.2082, 0.8882]]}, "structure_after_r2scan": {"lattice_angstrom": [[12.271, 0.0, 0.0], [-6.135, 10.627, 0.0], [0.0, 0.0, 23.427]], "sites_fractional": [["Mo", 0.2132, 0.7389, 0.073], ["Te", 0.8658, 0.4036, 0.9902], ["Te", 0.8658, 0.4042, 0.1519], ["Mo", 0.3491, 0.0569, 0.074], ["Te", 0.0323, 0.7382, 0.0023], ["Te", 0.0294, 0.7354, 0.1431], ["Mo", 0.2113, 0.2362, 0.0731], ["Te", 0.8661, 0.9024, 0.9952], ["Te", 0.8639, 0.9029, 0.153], ["Mo", 0.3492, 0.5568, 0.0729], ["Te", 0.0306, 0.2363, 0.0024], ["Te", 0.0296, 0.2374, 0.1431], ["Mo", 0.5311, 0.9206, 0.073], ["Te", 0.1988, 0.5728, 0.9925], ["Te", 0.1949, 0.5707, 0.152], ["Mo", 0.5332, 0.42, 0.0714], ["Te", 0.1981, 0.0707, 0.9931], ["Te", 0.1971, 0.0707, 0.1539], ["Mo", 0.7136, 0.735, 0.0728], ["Te", 0.3633, 0.4038, 0.9928], ["Te", 0.3651, 0.4044, 0.1508], ["Mo", 0.8485, 0.0548, 0.0726], ["Te", 0.5321, 0.7369, 0.0043], ["Te", 0.534, 0.7402, 0.142], ["Mo", 0.7174, 0.2376, 0.0711], ["Te", 0.3646, 0.908, 0.9937], ["Te", 0.3644, 0.9044, 0.1539], ["Mo", 0.8492, 0.5537, 0.071], ["Te", 0.5321, 0.2364, 0.0019], ["Te", 0.5376, 0.2389, 0.1401], ["Mo", 0.0327, 0.9191, 0.0737], ["Te", 0.698, 0.5707, 0.9909], ["Te", 0.6996, 0.5686, 0.152], ["Mo", 0.0307, 0.4189, 0.0716], ["Te", 0.6964, 0.0679, 0.9918], ["Te", 0.6986, 0.071, 0.1524], ["O", 0.0881, 0.3672, 0.7833], ["Be", 0.1238, 0.5047, 0.8084], ["Be", 0.1892, 0.7316, 0.5512], ["O", 0.2436, 0.0719, 0.7215], ["Be", 0.3509, 0.336, 0.2848], ["O", 0.2079, 0.7925, 0.8543], ["Be", 0.6603, 0.2676, 0.5039], ["O", 0.7442, 0.1419, 0.3062], ["O", 0.7944, 0.2056, 0.6007], ["O", 0.287, 0.5354, 0.3969], ["Be", 0.1468, 0.935, 0.7358], ["O", 0.0464, 0.3509, 0.5638], ["O", 0.5477, 0.9018, 0.2831], ["Be", 0.4711, 0.374, 0.7664], ["Be", 0.93, 0.9826, 0.334], ["O", 0.8305, 0.0586, 0.6681], ["O", 0.2992, 0.2024, 0.4469], ["Be", 0.9079, 0.6529, 0.6826], ["Be", 0.3782, 0.669, 0.7781], ["O", 0.3494, 0.7757, 0.566], ["O", 0.4321, 0.8046, 0.8876], ["Be", 0.9492, 0.556, 0.5532], ["O", 0.9443, 0.5345, 0.4847], ["Be", 0.4597, 0.792, 0.3336], ["O", 0.6251, 0.0338, 0.4688], ["O", 0.6524, 0.6769, 0.2785], ["Be", 0.3254, 0.4484, 0.5736], ["O", 0.6418, 0.1611, 0.742], ["Be", 0.9895, 0.2512, 0.4064], ["Be", 0.5891, 0.5207, 0.4673], ["O", 0.7171, 0.677, 0.8004], ["Be", 0.7891, 0.0764, 0.8274], ["Be", 0.181, 0.4479, 0.4373], ["Be", 0.774, 0.4377, 0.345], ["O", 0.6144, 0.7852, 0.5341], ["Be", 0.6209, 0.7181, 0.4041], ["O", 0.3357, 0.3163, 0.7395], ["O", 0.9939, 0.2046, 0.3393], ["O", 0.9722, 0.702, 0.8128], ["Be", 0.0367, 0.8543, 0.3039], ["Be", 0.9413, 0.0352, 0.4586], ["O", 0.3958, 0.2442, 0.2566], ["O", 0.9115, 0.9404, 0.3991], ["Be", 0.9573, 0.6534, 0.3728], ["Be", 0.912, 0.3161, 0.5778], ["O", 0.5684, 0.3317, 0.74], ["O", 0.1208, 0.4448, 0.3165], ["O", 0.5215, 0.7443, 0.6326], ["O", 0.3944, 0.8333, 0.7776], ["O", 0.5295, 0.1989, 0.4659], ["Be", 0.1843, 0.2474, 0.4747], ["Be", 0.5733, 0.8555, 0.8613], ["Be", 0.3271, 0.1885, 0.3851], ["O", 0.6783, 0.8645, 0.4299], ["O", 0.6337, 0.2853, 0.5645], ["O", 0.7195, 0.5627, 0.498], ["Be", 0.6272, 0.7371, 0.5919], ["O", 0.8685, 0.4066, 0.3108], ["Be", 0.7361, 0.2963, 0.6043], ["Be", 0.4105, 0.2192, 0.4946], ["Be", 0.4909, 0.0212, 0.6599], ["Be", 0.1571, 0.113, 0.3045], ["O", 0.0433, 0.224, 0.7018], ["O", 0.1175, 0.1474, 0.7924], ["O", 0.51, 0.699, 0.3577], ["Be", 0.7637, 0.9369, 0.721], ["O", 0.7976, 0.9821, 0.3245], ["O", 0.1255, 0.3042, 0.4359], ["Be", 0.6371, 0.7315, 0.8263], ["O", 0.6991, 0.6684, 0.5984], ["O", 0.5776, 0.6031, 0.7003], ["Be", 0.4036, 0.1581, 0.3068], ["O", 0.9751, 0.5754, 0.676], ["O", 0.8801, 0.4254, 0.5882], ["O", 0.7423, 0.3503, 0.6716], ["O", 0.281, 0.1051, 0.5399], ["Be", 0.1104, 0.4883, 0.5402], ["Be", 0.9238, 0.853, 0.7041], ["Be", 0.7076, 0.5445, 0.3898], ["Be", 0.0178, 0.8503, 0.4915], ["Be", 0.549, 0.202, 0.7207], ["O", 0.7259, 0.6865, 0.3861], ["Be", 0.4941, 0.676, 0.5018], ["O", 0.0125, 0.9111, 0.7559], ["Be", 0.7464, 0.6538, 0.3173], ["Be", 0.7367, 0.0809, 0.6301], ["O", 0.9173, 0.7426, 0.3346], ["Be", 0.3177, 0.8528, 0.6111], ["Be", 0.095, 0.6099, 0.4518], ["Be", 0.9901, 0.4266, 0.3418], ["Be", 0.3202, 0.7646, 0.8381], ["O", 0.6806, 0.8222, 0.8781], ["O", 0.6185, 0.8941, 0.7196], ["O", 0.1527, 0.8398, 0.2994], ["Be", 0.8684, 0.459, 0.6508], ["O", 0.7913, 0.8265, 0.7098], ["Be", 0.1188, 0.3148, 0.3152], ["Be", 0.9309, 0.8045, 0.8112], ["O", 0.1408, 0.517, 0.4785], ["Be", 0.1909, 0.7524, 0.3424], ["Be", 0.1163, 0.7667, 0.8036], ["Be", 0.9043, 0.551, 0.8163], ["O", 0.1851, 0.8351, 0.7478], ["O", 0.1034, 0.5958, 0.5787], ["O", 0.5877, 0.2178, 0.8368], ["Be", 0.3898, 0.9139, 0.4072], ["Be", 0.6629, 0.4232, 0.6893], ["O", 0.4606, 0.2574, 0.3588], ["Be", 0.7947, 0.9697, 0.3966], ["O", 0.3985, 0.6114, 0.261], ["O", 0.1262, 0.4817, 0.6774], ["O", 0.5229, 0.7399, 0.8038], ["Be", 0.7603, 0.2694, 0.3267], ["Be", 0.4943, 0.9777, 0.3141], ["Be", 0.2339, 0.5655, 0.3437], ["O", 0.6298, 0.9889, 0.8249], ["O", 0.93, 0.7486, 0.4508], ["Be", 0.9871, 0.0119, 0.7957], ["O", 0.9572, 0.3641, 0.4036], ["O", 0.2369, 0.3122, 0.5417], ["Be", 0.7604, 0.2643, 0.7154], ["O", 0.4982, 0.9161, 0.3778], ["Be", 0.8228, 0.9163, 0.8783], ["O", 0.4139, 0.0363, 0.3055], ["Be", 0.9198, 0.3344, 0.7994], ["Be", 0.6612, 0.1465, 0.8105], ["Be", 0.229, 0.8704, 0.4531], ["Be", 0.4936, 0.6563, 0.6899], ["O", 0.9736, 0.7929, 0.6627], ["Be", 0.5033, 0.6025, 0.3049], ["Be", 0.0423, 0.3607, 0.7147], ["Be", 0.9901, 0.0179, 0.5466], ["O", 0.4619, 0.1266, 0.6713], ["O", 0.1956, 0.7411, 0.4837], ["Be", 0.536, 0.4148, 0.3464], ["O", 0.8328, 0.5408, 0.3991], ["O", 0.4403, 0.7553, 0.4612], ["Be", 0.5568, 0.8768, 0.6623], ["Be", 0.861, 0.1335, 0.3212], ["O", 0.158, 0.9345, 0.4748], ["O", 0.9271, 0.9079, 0.847], ["O", 0.8602, 0.9547, 0.5114], ["O", 0.5409, 0.4291, 0.8226], ["Be", 0.5714, 0.2873, 0.4038], ["O", 0.892, 0.2883, 0.7261], ["O", 0.7597, 0.4777, 0.8191], ["O", 0.9841, 0.4828, 0.8132], ["O", 0.2529, 0.0869, 0.3382], ["O", 0.0776, 0.6421, 0.3815], ["O", 0.593, 0.0019, 0.6305], ["O", 0.2624, 0.8785, 0.3865], ["Be", 0.8541, 0.5959, 0.465], ["Be", 0.4171, 0.7019, 0.5844], ["O", 0.8096, 0.2149, 0.8259], ["O", 0.8604, 0.0448, 0.7721], ["O", 0.3887, 0.9409, 0.4724], ["O", 0.8478, 0.0543, 0.8855], ["O", 0.2567, 0.6161, 0.8178], ["Be", 0.979, 0.7886, 0.5982], ["O", 0.025, 0.1267, 0.5926], ["O", 0.5269, 0.6083, 0.4524], ["Be", 0.8742, 0.7887, 0.3985], ["O", 0.2068, 0.2604, 0.2968], ["Be", 0.7095, 0.6809, 0.7309], ["Be", 0.6228, 0.3551, 0.8116], ["Be", 0.4192, 0.6327, 0.4138], ["O", 0.8637, 0.1115, 0.4319], ["Be", 0.5175, 0.0628, 0.4741], ["O", 0.5938, 0.4321, 0.6341], ["O", 0.6878, 0.5017, 0.3226], ["Be", 0.3155, 0.8517, 0.7325], ["Be", 0.2654, 0.9583, 0.3286], ["Be", 0.3189, 0.2395, 0.5698], ["Be", 0.5458, 0.8815, 0.7754], ["Be", 0.6778, 0.5417, 0.8186], ["Be", 0.9745, 0.1313, 0.6501], ["O", 0.4517, 0.457, 0.3143], ["Be", 0.0997, 0.2514, 0.7676], ["O", 0.3229, 0.2307, 0.6357], ["Be", 0.7678, 0.6271, 0.5559], ["Be", 0.7237, 0.8722, 0.497], ["Be", 0.6835, 0.995, 0.2961], ["Be", 0.8908, 0.1503, 0.7251], ["O", 0.5819, 0.4349, 0.4162], ["O", 0.7653, 0.5824, 0.698], ["O", 0.0277, 0.9049, 0.5564], ["O", 0.7839, 0.2747, 0.4818], ["Be", 0.2648, 0.5095, 0.6804], ["Be", 0.3532, 0.794, 0.4955], ["O", 0.9071, 0.656, 0.5693], ["Be", 0.6481, 0.5737, 0.6507], ["Be", 0.3408, 0.1375, 0.6726], ["O", 0.6819, 0.2959, 0.369], ["O", 0.3756, 0.8831, 0.6703], ["O", 0.3911, 0.5843, 0.5495], ["O", 0.0787, 0.0985, 0.4865], ["Be", 0.1984, 0.0781, 0.4812], ["Be", 0.0806, 0.5619, 0.6468], ["O", 0.4546, 0.3306, 0.5372], ["Be", 0.8936, 0.3956, 0.453], ["O", 0.206, 0.856, 0.5833], ["Be", 0.558, 0.3517, 0.5807], ["Be", 0.3315, 0.3372, 0.6725], ["Be", 0.7628, 0.1422, 0.4618], ["Be", 0.1871, 0.958, 0.5513], ["O", 0.3012, 0.7104, 0.3243], ["Be", 0.1012, 0.2615, 0.5677], ["O", 0.0314, 0.9839, 0.2968], ["O", 0.3093, 0.4366, 0.6406], ["Be", 0.5642, 0.895, 0.4373], ["Be", 0.2335, 0.1742, 0.7554], ["O", 0.3646, 0.6157, 0.7161], ["H", 0.3478, 0.6522, 0.2722], ["H", 0.4715, 0.2831, 0.2336], ["H", 0.3536, 0.5478, 0.2323], ["H", 0.6759, 0.7617, 0.2682], ["H", 0.4099, 0.7266, 0.9068], ["H", 0.1676, 0.7624, 0.8907], ["H", 0.9325, 0.1217, 0.8917], ["H", 0.5689, 0.209, 0.877]]}, "definitions": "The barrier for holes is the channel's valence edge less the insulator's, and that for electrons is the insulator's conduction edge less the channel's. By our own rule, the glass's valence edge passes over one filled level for every 20 anions, which in oxides usually puts it 0.2 to 0.7 eV under the highest, and with nitrogen can put it further. Its conduction edge passes over up to as many empty levels that are spread over fewer than ten atoms.", "run_times": ["r²SCAN and HSE06 on the channel in our DFT code, 2 runs (3 to 12 atoms): 17 to 235 s each on 16 vCPUs (AMD EPYC, Intel Xeon).", "melt, quench and vibrations of the glass with PET-MAD, 6 runs (152 atoms): 3,662 to 5,825 s each on 4 vCPUs (AMD EPYC).", "r²SCAN relaxation of the glass in our DFT code, 6 runs (152 atoms): 61 to 230 s each on 16 vCPUs (AMD EPYC, Intel Xeon).", "levels of the glass in our DFT code, once with HSE06 and twice with dielectric-dependent PBE0, 6 runs (152 atoms): 126 to 235 s each on 16 vCPUs (AMD EPYC, Intel Xeon).", "melt and quench of the film with PET-MAD, 16 runs (220 atoms): 1,526 to 5,645 s each on 4 vCPUs (AMD EPYC, Intel Xeon).", "relaxation of the sheet on the film with PET-MAD and D3, 16 runs (256 atoms): 835 to 1,435 s each on 4 vCPUs (AMD EPYC).", "r²SCAN+rVV10 relaxation of the stack in our DFT code, 16 runs (256 atoms): 81 to 168 s each on 16 vCPUs (AMD EPYC)."]}